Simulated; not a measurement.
{"formula": "MgPdCuAu", "space_group": "F-43m", "property": "Bader charges", "method": {"name": "r²SCAN, with Bader's analysis of the density", "program": "our DFT code", "known_error": "In our tests on over 100 crystals, our DFT code's and VASP's mean charges of an element differed by 0.01 e in the median, and by about 0.3 e at most, in perchlorates, where our DFT code's match a calculation with all the electrons."}, "notes": ["A Bader charge is not an oxidation state: in a salt it's usually smaller, and in an alloy it also counts how the atoms share the space.", "Our own script averages the atoms' charges, and gives any maximum of the density on a bond between two like atoms of a non-metal or metalloid to those atoms.", "Electrons between the atoms, as in an electride, count as an atom's unless the density has a maximum there.", "The values leave out spin–orbit coupling."], "structure": {"cell": {"a": 6.213}, "sites": [["Mg", "4a", 0, 0, 0], ["Pd", "4c", 0.25, 0.25, 0.25], ["Cu", "4b", 0.5, 0.5, 0.5], ["Au", "4d", 0.75, 0.75, 0.75]], "relaxed_in": "r²SCAN", "starting_structure": "a calculated one from the Alexandria database"}, "values": {"mean_charges_e": {"Mg": 1.62, "Pd": -0.72, "Cu": 0.17, "Au": -1.06}, "mean_basin_volumes_Å3": {"Mg": 5.2, "Pd": 19.7, "Cu": 12.2, "Au": 22.8}}, "ground_state": {"method": "r²SCAN", "program": "our DFT code", "energy_above_hull_meV_per_atom": 44, "magnetic_order": "none"}, "run_times": {"this_property": ["Our DFT code, r²SCAN single point with Bader charges (4 atoms, 15×15×15 k-mesh): 20 s on 4 vCPUs (Intel Xeon)."]}}